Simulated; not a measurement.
{"formula": "Ga2O3", "space_group": "C2/m", "property": "a dopant's or impurity's charge states, levels and formation energy", "of": {"defect": "Rh on Ga's site", "site": ["Ga", "4i", 0.3413, 0, 0.1856]}, "series": ["Guests on Ga's site in Ga2O3 (C2/m)", "Rh on Ga's site in different crystals"], "results": {"r²SCAN": {"method": {"name": "r²SCAN supercell at one k-point, searched from several starting structures in PBEsol, corrected for its size, and set against HSE06's band edges, with the energies of the states that are stable or nearly so from a larger supercell of 160 atoms", "program": "VASP 6.6.1 for the supercells and the alignment of the band edges, and our DFT code for the host's permittivities, gap in HSE06 and competing phases, with our own scripts for the search, the relaxations and the size correction", "known_error": "As it's run here, against 33 measured levels of 4d and 5d metals on a site (21 in Si or Ge), this method was 0.18 eV off on average, or 14% of the gap (35% at worst), and mostly too high, where guessing mid-gap is 26% off. Any that it didn't find in the gap (5) count as at its edge. That passed our mark. The tests of the method as it's run here weren't blind: the calculation, and our rules for which values count, were refined after results on those cases had been seen, though nothing was fitted to them. Formation energies were checked only for 8 interstitial 3d metals in Si, and were 0.43 eV (16%) from measured ones on average, and mostly too low.", "formation_energies": "They are VASP's, all lowered by 0.03 eV, which is our DFT code's difference from it on single points at a charge of 0, each with its own elements. That is because VASP's PAW files here are lighter."}, "values": {"host_band_gap_in_HSE06_eV": 4.2, "stable_charges": [2, 1, 0], "transition_levels": [{"charges": "+2/+1", "above_valence_band_eV": 0.75, "below_conduction_band_eV": 3.45}, {"charges": "+1/0", "above_valence_band_eV": 1.81, "below_conduction_band_eV": 2.39}], "formation_energy_with_fermi_level_at_valence_band_top_eV": {"+2": -2.42, "+1": -1.67, "0": 0.14}, "formation_energy_with_fermi_level_in_mid_gap_eV": 0.14, "growth_for_these_energies": {"favours_the_defect": "most", "chemical_potentials_from_elements_at_0_K_eV": {"Rh": 0.0, "Ga": -2.92}, "in_equilibrium_with": ["solid GaRhO₃ from our own calculations"]}, "unpaired_electrons": {"+2": 2, "+1": 1, "0": 0}, "capture_of_a_carrier": {"charge_before": 1, "captures": "electron", "zero_phonon_line_eV": 2.38, "relaxation_energy_eV": 0.71, "mean_phonon_energy_meV": 79, "huang_rhys_factor": 9.0, "classical_barrier_to_nonradiative_capture_eV": 1.0, "emission_peak_if_radiative_eV": 1.68, "emission_width_at_300_K_eV": 0.58}}, "bader_charges": {"method": "Bader's partition of r²SCAN's density in our DFT code, on VASP's structures and spins, in units of e. They are usually much smaller than formal charges.", "by_the_cell's_charge": {"+2": {"guest": 1.84, "atom_that_it_replaces": 2.03, "nearest_neighbours": [{"element": "O", "count": 6, "mean_charge": -1.12, "in_the_perfect_crystal": -1.33}]}, "+1": {"guest": 1.69, "atom_that_it_replaces": 2.03, "nearest_neighbours": [{"element": "O", "count": 6, "mean_charge": -1.18, "in_the_perfect_crystal": -1.33}]}, "0": {"guest": 1.4, "atom_that_it_replaces": 2.03, "nearest_neighbours": [{"element": "O", "count": 6, "mean_charge": -1.23, "in_the_perfect_crystal": -1.33}]}}}, "second_code": {"method": "Our DFT code repeated the stable states in r²SCAN as single points on VASP's structures and spins, with its own PAW files and its own energies of the elements. It then searched each for a lower electronic state, with the spin free and the atoms held. The structures, the band edges, any change in a larger supercell and any hydrogen-like estimate are taken from the first calculation, so those aren't checked.", "levels_above_valence_band": {"(+2/+1)": {"VASP_eV": 0.75, "dft_eV": 0.77, "difference_as_percent_of_the_gap": 0.5}, "(+1/0)": {"VASP_eV": 1.81, "dft_eV": 1.84, "difference_as_percent_of_the_gap": 0.7}}, "formation_energy_from_the_elements_in_mid_gap": {"VASP_eV": 3.08, "dft_eV": 3.06, "difference_as_percent": -0.9}, "search_by_charge": {"+2": "It found no state more than 0.05 eV lower.", "+1": "It found no state more than 0.05 eV lower.", "0": "It found no state more than 0.05 eV lower."}}, "g0w0": {"method": "Our DFT code ran G₀W₀ from r²SCAN, without spin–orbit coupling, on the host's own cell, with a k-mesh of 5×3×5, and on the defect's closed shells, with the supercell's 80 sites and one k-point. A closed shell's quasiparticle gives the level with the atoms held, and our own code corrects that for the cell's size, taking its charge as a point. VASP's energy of the relaxation that follows is added where an electron leaves, and subtracted where one arrives. A level that takes several electrons at once is the mean of its steps. These levels weren't converged in the cell's size or checked against measurements, and a d or f level can depend strongly on the functional from which G₀W₀ starts.", "host's_gap_eV": 4.91, "levels": {"(+1/0)": {"r²SCAN's_level_as_percent_of_HSE06's_gap": 43, "G₀W₀'s_level_above_its_valence_band_eV": 1.99, "as_percent_of_its_gap": 41, "steps": [{"from_charge": 0, "to_charge": 1, "G₀W₀'s_level_with_the_atoms_held_eV": 1.32, "r²SCAN's_relaxation_energy_eV": 0.67, "change_in_a_larger_supercell_eV": 0.01}]}}}}, "HSE06": {"method": {"name": "HSE06 supercell at one k-point, with the atoms relaxed from where r²SCAN left them after a search in PBEsol, and also from where the other hybrid did, and corrected for its size, with r²SCAN's changes of energy in a larger supercell of 160 atoms", "program": "Our DFT code, after the semilocal runs in VASP 6.6.1, with our own scripts for the search, the relaxations and the size correction", "known_error": "As it's run here, against 33 measured levels of 4d and 5d metals on a site (21 in Si or Ge), this method was 0.12 eV off on average, or 10% of the gap (32% at worst), and mostly too high, where guessing mid-gap is 26% off. Any that it didn't find in the gap (6) count as at its edge. That passed our mark. The tests of the method as it's run here weren't blind: the calculation, and our rules for which values count, were refined after results on those cases had been seen, though nothing was fitted to them."}, "values": {"host_band_gap_eV": 4.21, "stable_charges": [2, 1, 0], "transition_levels": [{"charges": "+2/+1", "above_valence_band_eV": 0.3, "below_conduction_band_eV": 3.9}, {"charges": "+1/0", "above_valence_band_eV": 1.52, "below_conduction_band_eV": 2.68}], "capture_of_a_carrier": {"charge_before": 1, "captures": "electron", "zero_phonon_line_eV": 2.68, "relaxation_energy_eV": 0.8, "mean_phonon_energy_meV": 83, "huang_rhys_factor": 9.7, "classical_barrier_to_nonradiative_capture_eV": 1.1, "emission_peak_if_radiative_eV": 1.88, "emission_width_at_300_K_eV": 0.63}}}, "DD-RSH-CAM": {"method": {"name": "DD-RSH-CAM supercell at one k-point, with the atoms relaxed from where r²SCAN left them after a search in PBEsol, and also from where the other hybrid did, and corrected for its size, with r²SCAN's changes of energy in a larger supercell of 160 atoms", "program": "Our DFT code, after the semilocal runs in VASP 6.6.1, with our own scripts for the search, the relaxations and the size correction", "known_error": "As it's run here, against 31 measured levels of 4d and 5d metals on a site (21 in Si or Ge), this method was 0.17 eV off on average, or 13% of the gap (32% at worst), and mostly too high, where guessing mid-gap is 25% off. Any that it didn't find in the gap (6) count as at its edge. That passed our mark. It gave no value for 2 more. The tests of the method as it's run here weren't blind: the calculation, and our rules for which values count, were refined after results on those cases had been seen, though nothing was fitted to them."}, "values": {"host_band_gap_eV": 5.72, "stable_charges": [2, 1, 0], "transition_levels": [{"charges": "+2/+1", "above_valence_band_eV": 1.08, "below_conduction_band_eV": 4.64}, {"charges": "+1/0", "above_valence_band_eV": 2.26, "below_conduction_band_eV": 3.47}], "capture_of_a_carrier": {"charge_before": 1, "captures": "electron", "zero_phonon_line_eV": 3.47, "relaxation_energy_eV": 0.84, "mean_phonon_energy_meV": 85, "huang_rhys_factor": 9.9, "classical_barrier_to_nonradiative_capture_eV": 2.05, "emission_peak_if_radiative_eV": 2.63, "emission_width_at_300_K_eV": 0.65}}}}, "agreement": "The functionals r²SCAN, HSE06 and DD-RSH-CAM agree that this defect can turn positive (a donor level), and that it is stable at a charge of +2, +1 and 0. A level counts here however deep it is, and needn't dope the crystal. Of the levels that can be compared, (+2/+1) differs most: r²SCAN, HSE06 and DD-RSH-CAM put it 18%, 7% and 19% of the way up their gaps, and differ by 12% of the gap. These results aren't independent: the hybrids start from r²SCAN's structures and spins, or from each other's, and try no other charge, and r²SCAN takes HSE06's band edges.", "formation_energy_from_the_elements_in_mid_gap": {"about": "The guest comes from its element at 0 K, and any atom that it replaces returns to its own, so no compound limits their chemical potentials. The Fermi level is in the middle of HSE06's gap, and each method has its own lowest charge there. The elements have r²SCAN's structures and magnetic orders in each method, but for weak moments and moves worth under 0.05 eV, and any change that r²SCAN found in a larger supercell is added in each. Unless it's noted otherwise, the r²SCAN and rev-vdW-DF2 values are VASP's, shifted by our DFT code's difference from it on single points in r²SCAN. The HSE06 value comes from the same code and supercells as its levels, with no dispersion forces. The rev-vdW-DF2 value comes from single points in VASP on r²SCAN's structures and spins, at each charge within 0.5 eV of the lowest in r²SCAN. HSE06's and rev-vdW-DF2's formation energies haven't been checked against measurements. HSE06's value rests on elemental Rh, and a hybrid is poorly suited to a metal with partly filled d bands.", "r²SCAN": {"program": "VASP, shifted towards our DFT code", "charge": 0, "energy_eV": 3.06}, "HSE06": {"program": "our DFT code", "charge": 0, "energy_eV": 2.54, "by_charge_with_fermi_level_at_valence_band_top_eV": {"+2": 0.72, "+1": 1.02, "0": 2.54}}, "rev-vdW-DF2": {"program": "VASP, shifted towards our DFT code", "charge": 0, "energy_eV": 3.1}, "agreement": {"on_the_sign": "they agree", "spread_eV": 0.56, "spread_as_percent_of_the_mean_size": 19}}, "explaining_quantities": {"about": "These are for the first supercell, and the charges that came out stable, except those whose energy is only an estimate. Each functional relaxes from the last one's structure, and stops once it's predicted to gain under 8 meV more (16 in r²SCAN, after its first step), so distances may be a few hundredths of an Å off its own minimum, or still the last one's. One k-point can split bonds that should be equal, by as much as 6% for a soft centre in a narrow gap, and so a splitting of that size doesn't show a real distortion. A guest's move off its site may be false too. Orbitals are Kohn–Sham ones at the supercell's one k-point, which misses the band edges, and count from that functional's own valence-band top with no correction for the cell's charge, so they aren't transition levels. The nearest atoms needn't all be bonded.", "host_band_edges_on_r²SCAN's_structure_with_the_mean_potentials_aligned": {"r²SCAN": {"valence_band_top_eV": 0.0, "conduction_band_bottom_eV": 3.0}, "HSE06": {"valence_band_top_eV": -0.86, "conduction_band_bottom_eV": 3.34}}, "host_static_permittivity_in_r²SCAN_principal_values": [10.1, 10.5, 12.4], "r²SCAN": {"moments_and_shares": "within VASP's atomic spheres", "nearest_atoms_of_the_replaced_atom_Å": {"O": [1.94, 1.95, 1.95, 2.01, 2.07, 2.07]}, "by_charge": {"+2": {"nearest_atoms_Å": {"O": [1.93, 1.95, 1.95, 1.97, 2.03, 2.03]}, "guest_off_its_site_Å": 0.04, "largest_move_of_a_host_atom_Å": 0.08, "the_cell's_moment_μB": 2, "moment_on_the_guest_μB": 1.03, "highest_filled_orbital": {"eV": -0.11, "percent_on_the_guest": 0}, "lowest_empty_orbital": {"eV": 0.29, "percent_on_the_guest": 53}}, "+1": {"nearest_atoms_Å": {"O": [1.95, 1.96, 1.98, 2.0, 2.04, 2.05]}, "guest_off_its_site_Å": 0.06, "largest_move_of_a_host_atom_Å": 0.05, "the_cell's_moment_μB": 1, "moment_on_the_guest_μB": 0.66, "highest_filled_orbital": {"eV": 0.44, "percent_on_the_guest": 57}, "lowest_empty_orbital": {"eV": 0.95, "percent_on_the_guest": 65}}, "0": {"nearest_atoms_Å": {"O": [2.03, 2.03, 2.04, 2.04, 2.06, 2.06]}, "guest_off_its_site_Å": 0.09, "largest_move_of_a_host_atom_Å": 0.09, "the_cell's_moment_μB": 0, "highest_filled_orbital": {"eV": 1.31, "percent_on_the_guest": 71}, "lowest_empty_orbital": {"eV": 3.89, "percent_on_the_guest": 9}}}}, "HSE06": {"moments_and_shares": "Hirshfeld's and Voronoi's, in our DFT code", "nearest_atoms_of_the_replaced_atom_Å": {"O": [1.94, 1.94, 1.94, 2.01, 2.08, 2.08]}, "by_charge": {"+2": {"nearest_atoms_Å": {"O": [1.9, 1.91, 1.91, 1.94, 2.01, 2.01]}, "guest_off_its_site_Å": 0.05, "largest_move_of_a_host_atom_Å": 0.09, "the_cell's_moment_μB": 2, "moment_on_the_guest_μB": 1.07, "highest_filled_orbital": {"eV": -0.11, "percent_on_the_guest": 0}, "lowest_empty_orbital": {"eV": 1.39, "percent_on_the_guest": 48}}, "+1": {"nearest_atoms_Å": {"O": [1.93, 1.95, 1.97, 1.98, 2.02, 2.03]}, "guest_off_its_site_Å": 0.07, "largest_move_of_a_host_atom_Å": 0.05, "the_cell's_moment_μB": 1, "moment_on_the_guest_μB": 0.69, "highest_filled_orbital": {"eV": 0.26, "percent_on_the_guest": 40}, "lowest_empty_orbital": {"eV": 2.31, "percent_on_the_guest": 62}}, "0": {"nearest_atoms_Å": {"O": [2.01, 2.01, 2.02, 2.02, 2.05, 2.05]}, "guest_off_its_site_Å": 0.09, "largest_move_of_a_host_atom_Å": 0.06, "the_cell's_moment_μB": 0, "highest_filled_orbital": {"eV": 1.15, "percent_on_the_guest": 58}, "lowest_empty_orbital": {"eV": 5.12, "percent_on_the_guest": 2}}}}, "DD-RSH-CAM": {"moments_and_shares": "Hirshfeld's and Voronoi's, in our DFT code", "nearest_atoms_of_the_replaced_atom_Å": {"O": [1.94, 1.94, 1.94, 2.01, 2.08, 2.08]}, "by_charge": {"+2": {"nearest_atoms_Å": {"O": [1.89, 1.94, 1.96, 1.97, 1.99, 2.03]}, "guest_off_its_site_Å": 0.06, "largest_move_of_a_host_atom_Å": 0.25, "the_cell's_moment_μB": 2, "moment_on_the_guest_μB": 0.81, "highest_filled_orbital": {"eV": -0.09, "percent_on_the_guest": 4}, "lowest_empty_orbital": {"eV": 3.64, "percent_on_the_guest": 21}}, "+1": {"nearest_atoms_Å": {"O": [1.92, 1.95, 1.96, 1.97, 2.02, 2.02]}, "guest_off_its_site_Å": 0.06, "largest_move_of_a_host_atom_Å": 0.05, "the_cell's_moment_μB": 1, "moment_on_the_guest_μB": 0.79, "highest_filled_orbital": {"eV": 0.05, "percent_on_the_guest": 29}, "lowest_empty_orbital": {"eV": 4.16, "percent_on_the_guest": 68}}, "0": {"nearest_atoms_Å": {"O": [2.01, 2.01, 2.01, 2.02, 2.04, 2.04]}, "guest_off_its_site_Å": 0.09, "largest_move_of_a_host_atom_Å": 0.06, "the_cell's_moment_μB": 0, "highest_filled_orbital": {"eV": 0.87, "percent_on_the_guest": 51}, "lowest_empty_orbital": {"eV": 6.69, "percent_on_the_guest": 1}}}}}, "structure": {"host": {"relaxed_in": "r²SCAN", "relaxed_by": "our DFT code", "cell": {"a": 12.256, "b": 3.04, "c": 5.809, "beta": 103.81}, "sites": [["Ga", "4i", 0.0905, 0, 0.2948], ["Ga", "4i", 0.3413, 0, 0.1856], ["O", "4i", 0.1642, 0, 0.6091], ["O", "4i", 0.1733, 0, 0.0635], ["O", "4i", 0.4963, 0, 0.7562]], "starting_structure": "a measured one from the Crystallography Open Database"}, "defect_in_r²SCAN": {"supercell_vectors_Å": [[7.517, 1.52, -5.638], [-6.128, 7.599, -0.002], [4.74, 7.599, 5.643]], "the_16_nearest_atoms_from_the_guest_by_charge_Å": {"+2": [["O", 1.89, 0.0, 0.36], ["O", -0.32, -1.51, 1.19], ["O", -0.32, 1.51, 1.19], ["O", -1.88, 0.0, -0.59], ["O", 0.16, 1.53, -1.33], ["O", 0.16, -1.52, -1.33], ["Ga", -0.01, -3.11, 0.01], ["Ga", -0.01, 3.12, 0.02], ["Ga", -1.77, 1.56, -2.09], ["Ga", -1.77, -1.55, -2.09], ["Ga", -3.3, 0.0, 0.7], ["O", 2.47, 0.0, -2.32], ["Ga", 2.93, 1.57, 0.66], ["Ga", 2.94, -1.56, 0.67], ["O", 1.11, 0.0, 3.21], ["Ga", 0.11, -1.52, 3.04]], "+1": [["O", 1.91, -0.01, 0.41], ["O", -0.34, 1.51, 1.2], ["O", -1.88, 0.0, -0.61], ["O", -0.36, -1.54, 1.22], ["O", 0.16, -1.53, -1.33], ["O", 0.16, 1.54, -1.34], ["Ga", -0.01, 3.08, 0.04], ["Ga", -0.01, -3.08, 0.05], ["Ga", -1.75, 1.54, -2.06], ["Ga", -1.76, -1.56, -2.06], ["Ga", -3.26, -0.01, 0.7], ["Ga", 2.92, 1.53, 0.68], ["Ga", 0.11, 1.51, 3.02], ["Ga", 0.12, -1.53, 3.01], ["Ga", 2.92, -1.56, 0.69], ["O", 2.48, -0.01, -2.33]], "0": [["O", 1.97, 0.0, 0.49], ["O", -1.93, 0.0, -0.63], ["O", -0.39, 1.56, 1.25], ["O", -0.38, -1.57, 1.26], ["O", 0.16, 1.57, -1.33], ["O", 0.16, -1.58, -1.32], ["Ga", 0.0, 3.06, 0.09], ["Ga", -1.73, 1.53, -2.02], ["Ga", 0.0, -3.06, 0.09], ["Ga", -1.73, -1.53, -2.01], ["Ga", -3.22, 0.0, 0.72], ["Ga", 0.12, 1.51, 3.02], ["Ga", 2.92, 1.54, 0.72], ["Ga", 0.12, -1.52, 3.02], ["Ga", 2.93, -1.54, 0.73], ["Ga", 1.51, 1.52, -2.62]]}}}, "notes": {"on all the methods": ["Charges from +2 to −2 were calculated, in a supercell of 80 atoms whose images lie 9.5 Å apart. There, at one mean-value k-point, away from Γ, VASP relaxed 88 defect structures with PBEsol, and then, with r²SCAN, the best at each charge that the defect held. A relaxation stops, often at its first step in the second functional, once it is predicted to gain under 4 meV more in the first or 8 meV in the second (16 after its first step), and that gain is counted. One that runs out of steps may have up to 50 meV left. The size correction (after Kumagai and Oba) uses a static permittivity of 10.1 to 12.5 by axis. Of the structures in PBEsol, 12 began from random distortions on the reported site, at charges of +2, +1 and 0. Where PBEsol left other forms near the best there, the lowest few were relaxed in r²SCAN too. That stage found no clearly lower state that is counted. Each of two sites of Ga had its own search through the charges. The numbers here are for the site Ga2, on which the defect costs least in r²SCAN, to within 0.1 eV, in mid-gap.", "The levels on the other site are only for information, and are from r²SCAN's energies in the first supercell, counted from HSE06's valence-band top. On Ga1 it costs 2.05 eV more in mid-gap, and has (+3/+2) at 0.34 eV; (+2/+1) at 1.16 eV; (+1/0) at 2.34 eV; (0/−1) at 3.60 eV.", "An electron that might trap itself beside it wasn't sought.", "Only the nearest neighbours are listed, so longer bonds may be left out.", "An element's sites are numbered in the order in which the structure lists them.", "Every value leaves out spin–orbit coupling, which in r²SCAN hardly changes the host's gap.", "The host was relaxed with its symmetry kept. On a coarser k-mesh that both codes took, VASP's gap with the supercell's PAW files differs from our DFT code's in HSE06 by −0.022 eV (−0.5%), and in DD-RSH-CAM by −0.020 eV (−0.4%).", "DD-RSH-CAM's share of exact exchange comes from the electronic permittivity in r²SCAN, and wasn't made self-consistent. Fitted to the screening in the random-phase approximation on r²SCAN's bands, its inverse range is 1.48 Å⁻¹.", "The search can still miss a lower structure. In 91 settled defects of a random sample, twelve further random starting structures at each charge that they held lowered the least energy at some Fermi level by over 0.1 eV in 11, in r²SCAN's first supercell. The median of those falls was 0.4 eV (17% of the gap), and the largest 1.9 eV. Counting unstable charges too, 27 of 424 states fell by over 0.1 eV. This record's values include no such further random structures.", "To scale any error here, 0.1 eV is 2.4% of this crystal's gap in HSE06. The tests and other runs of ours that the methods' notes cite mostly used earlier builds of the programs."], "on r²SCAN": ["Aligned by the mean electrostatic potential, HSE06's valence-band top lies 0.86 eV below r²SCAN's, and its conduction-band bottom 0.34 eV above r²SCAN's, whose gap is 3.00 eV with the supercell's settings. Unless it is said below, a deep level stays put while those edges move, so its depth changes by that edge's shift.", "With r²SCAN, VASP also relaxed the states that are stable or nearly so in a larger supercell, of 160 atoms whose images lie 12.2 Å apart, and corrected them likewise. That changed their energies by −0.03 eV at +2, −0.03 eV at +1 and −0.02 eV at 0. The results include those changes, while the structures and the relaxation that follows a capture are the first cell's. Any other charge takes the change of the nearest one that was repeated. Counting from the valence-band top, the first cell alone gave (+2/+1) at 0.74 eV; (+1/0) at 1.80 eV.", "At a charge of 0, it has 6 O at 2.03 to 2.06 Å, where Ga had 6 O at 1.94 to 2.08 Å. At a charge of +1, with one unpaired electron and 67% of the atoms' spin on one Rh, it has 6 O at 1.95 to 2.05 Å, where Ga had 6 O at 1.94 to 2.08 Å. At a charge of +2, with two unpaired electrons and 53% of the atoms' spin on one Rh, it has 6 O at 1.93 to 2.03 Å, where Ga had 6 O at 1.94 to 2.08 Å.", "At a charge of +1 the defect can capture an electron from the conduction-band bottom, which frees 2.38 eV. The atoms then move, by 1.1 amu^½ Å in mass-weighted distance, and give 0.71 eV to phonons, so the emission peaks at 1.68 eV. Of that relaxation, 0.36 eV is the correction for the cell's size, mostly for the ions' polarisation beyond it. The motion and its forces are only those within the cell. By the forces that set off that motion, the phonons' mean energy is 79 meV, and so the Huang–Rhys factor is 9.0. That makes the band 0.56 eV wide at half its height in the cold, and 0.58 eV at 300 K. The two states' parabolas cross 1.00 eV up, which is the classical barrier to capture without light. Any error in HSE06's gap passes into these energies. Stiff modes rule the phonons' mean energy, so the Huang–Rhys factor is a lower bound. This isn't the light of a transition within Rh's own d or f shells, which wasn't calculated. In our tests of an earlier version of this method in GaN, emission peaks were 0.15 to 0.9 eV too low, or 4 to 26% of its gap.", "Where Rh has a partly filled d or f shell, its levels are less sure, since r²SCAN misplaces such a shell.", "O₂ is taken as no richer than at 1000 K and 1 bar, and all else is at 0 K. With the Fermi level less than 1.67 eV above the valence-band top its energy is below zero, so it would form until it had pushed the Fermi level back.", "The level (+2/+1) lies inside r²SCAN's own valence band, and would leave the gap if it moved with that edge to HSE06's. By this method, the last hole at a charge of +2 is bound hardly more deeply, if at all, than one that traps itself in the perfect crystal, which gains 0.68 eV with its self-interaction avoided. So it may belong or pass to the host, and that charge may not be stable. HSE06 often makes so wide a gap too narrow, by a few tenths of an eV or, in the widest, by over 2 eV, so levels may lie further from one edge or both than is given, and one just inside the true gap may be missed. The edges' error also passes into the formation energies of charged states, and of those with a shallow or localised carrier.", "The chemical potentials rest on energies at 0 K in r²SCAN, by our DFT code, of the elements, the host and any competing phases, each relaxed within its symmetry and searched for lower magnetic states in small cells. Those phases were picked from lists of known and predicted crystals by earlier calculations and learned potentials' estimates, so one may have been missed. Unmeasured cells that seem to be only the host with a little of the guest weren't counted.", "The formation energy depends only on the difference between the two chemical potentials, and other pairs may give the same.", "The potentials depend on a compound of which our lists have no measured structure. If it isn't really so stable, the defect would usually cost less."], "on HSE06": ["Our DFT code then relaxed the perfect cell and four of the defect's structures in HSE06, on the same lattice. The perfect cell's atoms moved by up to 0.02 Å, which gained 0.03 eV, and the defect's structures were given the same moves beforehand. The valence-band top and the gap of 4.21 eV are HSE06's by our DFT code for the crystal's own cell, whose atoms were relaxed likewise, but on a k-mesh and with its symmetry kept. That widened the gap by 0.01 eV.", "At each structure's end our DFT code searched for a lower electronic state, with the net spin free. The atoms were held in that search, so it can miss a state that is lower only once they have moved. For the states that count it found none more than 0.03 eV lower.", "At a charge of +2 the defect was also relaxed from the structure and spin that it has in DD-RSH-CAM, which gave no clearly lower state that it holds tightly.", "With r²SCAN, VASP also relaxed the states that are stable or nearly so in a larger supercell, of 160 atoms whose images lie 12.2 Å apart, and corrected them likewise. That changed their energies by −0.03 eV at +2, −0.03 eV at +1 and −0.02 eV at 0. HSE06 wasn't run in that cell, and its energies at those charges are given the same changes. Any other charge takes the change of the nearest one that was repeated.", "As the Fermi level rises through the gap, the defect's charge goes from +2 to +1, then 0. (+2/+1) lies 0.30 eV above the valence-band top and 3.90 eV below the conduction-band bottom. (+1/0) lies 1.52 eV above the valence-band top and 2.68 eV below the conduction-band bottom. No negative state was found to be stable in the gap.", "Counting from the valence-band top, the study from r²SCAN's energies, in HSE06's gap of 4.20 eV on r²SCAN's structure, has (+2/+1) at 0.75 eV; (+1/0) at 1.81 eV.", "At a charge of 0, it has 6 O at 2.01 to 2.05 Å, where Ga had 6 O at 1.94 to 2.08 Å. At a charge of +1, with one unpaired electron and 69% of the atoms' spin on one Rh, it has 6 O at 1.93 to 2.03 Å, where Ga had 6 O at 1.94 to 2.08 Å. At a charge of +2, with two unpaired electrons and 54% of the atoms' spin on one Rh, it has 6 O at 1.90 to 2.01 Å, where Ga had 6 O at 1.94 to 2.08 Å.", "The defect's own relaxation in HSE06 gained 0.07 eV at +2, 0.02 eV at +1 and 0.03 eV at 0.", "At a charge of +1 the defect can capture an electron from the conduction-band bottom, which frees 2.68 eV. The atoms then move, by 1.1 amu^½ Å in mass-weighted distance, and give 0.80 eV to phonons, so the emission peaks at 1.88 eV. Of that relaxation, 0.36 eV is the correction for the cell's size, mostly for the ions' polarisation beyond it. The motion and its forces are only those within the cell. By the forces that set off that motion, the phonons' mean energy is 83 meV, and so the Huang–Rhys factor is 9.7. That makes the band 0.61 eV wide at half its height in the cold, and 0.63 eV at 300 K. The two states' parabolas cross 1.1 eV up, which is the classical barrier to capture without light. Any error in HSE06's gap passes into these energies. Stiff modes rule the phonons' mean energy, so the Huang–Rhys factor is a lower bound. This isn't the light of a transition within Rh's own d or f shells, which wasn't calculated. This hybrid's light, as it's calculated here, wasn't checked against measurement.", "Where Rh has a partly filled d or f shell, its levels are less sure, since its starting structures and spins come from semilocal functionals, and a hybrid too can misplace such a shell.", "In the study in r²SCAN, the last hole at a charge of +2 is bound hardly more deeply, if at all, than one that traps itself in the perfect crystal, which gains 0.68 eV with its self-interaction avoided. So it may belong or pass to the host, and that charge may not be stable. HSE06 often makes so wide a gap too narrow, by a few tenths of an eV or, in the widest, by over 2 eV, so levels may lie further from one edge or both than is given, and one just inside the true gap may be missed."], "on DD-RSH-CAM": ["Our DFT code then relaxed the perfect cell and four of the defect's structures in DD-RSH-CAM, on the same lattice. The perfect cell's atoms moved by up to 0.06 Å, which gained 0.18 eV, and the defect's structures were given the same moves beforehand. The valence-band top and the gap of 5.72 eV are DD-RSH-CAM's by our DFT code for the crystal's own cell, whose atoms were relaxed likewise, but on a k-mesh and with its symmetry kept. That widened the gap by 0.04 eV. DD-RSH-CAM's share of exact exchange falls from 100% at short range to 26% at long range, which is the inverse of the crystal's electronic permittivity, and is half way between at 0.3 Å.", "At each structure's end our DFT code searched for a lower electronic state, with the net spin free. The atoms were held in that search, so it can miss a state that is lower only once they have moved. For the states that count it found none more than 0.03 eV lower.", "At a charge of +2 the defect was also relaxed from the structure and spin that it has in HSE06, which gave no clearly lower state that it holds tightly.", "With r²SCAN, VASP also relaxed the states that are stable or nearly so in a larger supercell, of 160 atoms whose images lie 12.2 Å apart, and corrected them likewise. That changed their energies by −0.03 eV at +2, −0.03 eV at +1 and −0.02 eV at 0. DD-RSH-CAM wasn't run in that cell, and its energies at those charges are given the same changes. Any other charge takes the change of the nearest one that was repeated.", "As the Fermi level rises through the gap, the defect's charge goes from +2 to +1, then 0. (+2/+1) lies 1.08 eV above the valence-band top and 4.64 eV below the conduction-band bottom. (+1/0) lies 2.26 eV above the valence-band top and 3.47 eV below the conduction-band bottom. No negative state was found to be stable in the gap.", "Counting from the valence-band top, the study from r²SCAN's energies, in HSE06's gap of 4.2 eV, has (+2/+1) at 0.75 eV; (+1/0) at 1.81 eV. That puts (+2/+1) 3.45 eV and (+1/0) 2.38 eV below HSE06's conduction-band bottom.", "At a charge of 0, it has 6 O at 2.01 to 2.04 Å, where Ga had 6 O at 1.93 to 2.08 Å. At a charge of +1, with one unpaired electron and 79% of the atoms' spin on one Rh, it has 6 O at 1.92 to 2.02 Å, where Ga had 6 O at 1.93 to 2.08 Å. At a charge of +2, with two unpaired electrons and 80% of the atoms' spin on one O and one Rh, it has 6 O at 1.89 to 2.03 Å, where Ga had 6 O at 1.93 to 2.08 Å.", "The defect's own relaxation in DD-RSH-CAM gained 0.32 eV at +2, 0.05 eV at +1 and 0.04 eV at 0.", "At a charge of +1 the defect can capture an electron from the conduction-band bottom, which frees 3.47 eV. The atoms then move, by 1.1 amu^½ Å in mass-weighted distance, and give 0.84 eV to phonons, so the emission peaks at 2.63 eV. Of that relaxation, 0.38 eV is the correction for the cell's size, mostly for the ions' polarisation beyond it. The motion and its forces are only those within the cell. By the forces that set off that motion, the phonons' mean energy is 85 meV, and so the Huang–Rhys factor is 9.9. That makes the band 0.63 eV wide at half its height in the cold, and 0.65 eV at 300 K. The two states' parabolas cross 2.1 eV up, which is the classical barrier to capture without light. Any error in DD-RSH-CAM's gap passes into these energies. Stiff modes rule the phonons' mean energy, so the Huang–Rhys factor is a lower bound. This isn't the light of a transition within Rh's own d or f shells, which wasn't calculated. This hybrid's light, as it's calculated here, wasn't checked against measurement.", "Where Rh has a partly filled d or f shell, its levels are less sure, since its starting structures and spins come from semilocal functionals, and a hybrid too can misplace such a shell.", "In the study in r²SCAN, the last hole at a charge of +2 is bound hardly more deeply, if at all, than one that traps itself in the perfect crystal, which gains 0.68 eV with its self-interaction avoided. So it may belong or pass to the host, and that charge may not be stable. In our tests on oxides of Zn, Cd or main-group metals, DD-RSH-CAM's gap was usually wider than the measured one, in nine of them by 0.7 eV on average. So this gap may be too wide, and levels may lie nearer one edge or both than is given.", "The search can miss holes that are trapped on separate anions, and the hybrid was given a further start for them only where its notes say so, on one choice of atoms. So a state with several holes may lie lower than any here, by some tenths of an eV or more, which would move or add levels on the valence band's side."]}, "run_times": ["HSE06 single point, with a search for lower states, in our DFT code (80 atoms): 228 s on 8 vCPUs (AMD EPYC).", "HSE06 relaxation, with a search for lower states, in our DFT code (80 atoms): 163 s on 8 vCPUs (AMD EPYC).", "HSE06 band edges of the host in our DFT code (10 atoms): 18 s on 16 vCPUs (AMD EPYC).", "HSE06 relaxation of the host's own cell in our DFT code (10 atoms): 97 s on 8 vCPUs (Intel Xeon).", "HSE06 band edges of the host in our DFT code (10 atoms): 29 s on 8 vCPUs (AMD EPYC).", "HSE06 relaxation, with a search for lower states, in our DFT code, 2 runs (80 atoms): 29 to 31 s each on one H200.", "HSE06 relaxation, with a search for lower states, in our DFT code, 2 runs (80 atoms): 16 to 33 s each on one H100.", "DD-RSH-CAM single point, with a search for lower states, in our DFT code (80 atoms): 378 s on 8 vCPUs (AMD EPYC).", "DD-RSH-CAM relaxation, with a search for lower states, in our DFT code, 2 runs (80 atoms): 300 to 2,525 s each on 8 vCPUs (AMD EPYC).", "DD-RSH-CAM band edges of the host in our DFT code (10 atoms): 24 s on 16 vCPUs (AMD EPYC).", "DD-RSH-CAM relaxation of the host's own cell in our DFT code (10 atoms): 240 s on 8 vCPUs (Intel Xeon).", "DD-RSH-CAM band edges of the host in our DFT code (10 atoms): 210 s on 8 vCPUs (Intel Xeon).", "DD-RSH-CAM relaxation, with a search for lower states, in our DFT code, 2 runs (80 atoms): 31 to 87 s each on one H100.", "HSE06 single point, with a search for lower states, in our DFT code (80 atoms): 10 s on one H100.", "DD-RSH-CAM relaxation, with a search for lower states, in our DFT code (80 atoms): 99 s on one H200.", "DD-RSH-CAM single point, with a search for lower states, in our DFT code (80 atoms): 12 s on one H200.", "HSE06 single point of a reference in our DFT code, 2 runs (1 to 4 atoms): 18 to 37 s each on 8 vCPUs (AMD EPYC).", "r²SCAN single point, with a search for lower states, in our DFT code, 4 runs (80 atoms): 55 to 202 s each on 8 vCPUs (AMD EPYC, Intel Xeon).", "r²SCAN single point of a reference in our DFT code, 2 runs (1 to 4 atoms): 3 to 4 s each on 8 vCPUs (AMD EPYC).", "G₀W₀ of the host in our DFT code (10 atoms): 16 s on 16 vCPUs (AMD EPYC).", "G₀W₀ of a doped supercell in our DFT code (80 atoms): 86 s on 16 vCPUs (AMD EPYC)."]}